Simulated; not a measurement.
{"material": "MgLa on InP(110)", "family": "metallic compounds on III–V and II–VI semiconductors", "design": {"semiconductor": "InP", "face": "(110)", "contact": "MgLa"}, "name": "MgLa on InP(110)", "semiconductor": "InP", "semiconductor_face": "(110)", "contact": "MgLa", "contact_structure": "relaxed from COD 1523871", "contact_space_group": "Pm-3m", "spin": "none, so any magnetic order is left out", "terminating_element": null, "segregated_element": null, "method": "Periodic cells of alternating semiconductor and contact, each with two interfaces and its own orientation of the contact, which takes the strain. The learned potential PET-MAD chose each cell's endings and arrangement. Our DFT code then relaxed all but the semiconductor's middle in r²SCAN (PAW, 480 eV). That build's own runs of the bulk crystals set its energies and levels against tables of the crystals' lattices, energies of formation and HSE06 band edges. Those tables and the comparison with measurements were made beforehand, with older builds of our DFT code. The potential searched cells 2 and 3 twice, on slabs with 6 and with 12 Å of the contact, and the first structure was kept unless the second was over 0.02 J/m² lower by that potential. A barrier joins r²SCAN's Fermi level to the bulk's HSE06 band edges through the electrostatic potential in that middle, with spin–orbit coupling in the valence edge. It and the interface energy are means of the cell's two interfaces. The interface energy is against the bulk semiconductor and the strained contact, whose strain energy is the learned potential's, at the chemical potentials given, which are in the middle of any range that is left free, and against the pure element for any added atoms. That with no reservoir has each cell at the potentials that favour it least, of those that the two crystals allow. A relaxation has settled once its forces are under 0.12 eV/Å and the next step promises under 0.03 eV, or once they are under 0.35 eV/Å and two steps have gained under 0.03 eV.", "check_against_measurements": {"summary": "This method failed its comparison with measurements on such contacts. Against 47 published barriers of cleanly laid contacts on III–V crystals, nearly all pure metals and two on an antimony-covered face, it was 0.30 eV off (root mean square), and 0.19 eV too low on average. The difference between two contacts on one crystal was 0.22 eV off, which is worse than the 0.17 eV of predicting none, though the difference between two semiconductors under one metal did beat that. These compounds, the ordered alloys and interface energies are unchecked. So these values are this method's, and aren't known to be a real contact's.", "properties": {}}, "notes": ["every interface is clean and at 0 K; the search lets the outer 3 to 4 Å of each crystal mix, which for a reactive metal can take up most or all of the contact, as that may be only 11 Å thick", "the search is short and can miss the lowest arrangement, and the barriers have no image lowering or band bending", "the k-mesh is shifted to leave out the zone's centre, so states at a band's very edge aren't sampled; a negative barrier means that the Fermi level lies in the band, and its size is rough", "VASP supplied the band edges' small steps from the k-mesh to the true extrema, and the spin–orbit shift"], "caution": "Some of these results are doubtful; see the notes after them.", "electron_barrier_eV": 0.15, "hole_barrier_eV": 1.18, "hse06_band_gap_eV": 1.34, "interface_energy_J_per_m2": -2.29, "interface_energy_with_no_reservoir_J_per_m2": -2.06, "values_are": "means over the cells", "cells_without_a_result": 0, "barrier_standard_error_eV": 0.07, "barrier_standard_error_is": "from the 0.14 eV by which such a contact's cells usually scatter", "chemical_potentials_against_the_elements_eV": {"In": -0.38, "P": -0.38, "Mg": -0.13, "La": -0.13}, "cells": [{"contact_face": "(110)", "contact_strains_percent": [4.9, 4.9], "area_angstrom2": 49.3, "formula": "In24La14Mg11P28", "electron_barrier_eV": 0.26, "hole_barrier_eV": 1.08, "interface_energy_J_per_m2": -2.51, "rough_electron_barriers_at_the_semiconductors_upper_and_lower_faces_from_the_field_in_its_middle_eV": [0.09, 0.42], "depth_of_the_deepest_atom_whose_bonding_differs_from_the_bulks_angstrom": 4.2, "k_mesh": [4, 4, 1], "largest_force_eV_per_angstrom": 0.087, "relaxation_settled": true, "thickest_mixed_layer_angstrom": 5.1, "contact_atoms": 25, "contact_atoms_over_3.6_angstrom_from_the_semiconductors": 8, "structure_from_the_learned_potential": {"lattice_angstrom": [[4.174, 5.904, 0.0], [-4.174, 5.904, 0.0], [2.676, 1.284, 42.413]], "species": ["Mg", "Mg", "La", "La", "P", "P", "In", "Mg", "La", "P", "La", "P", "La", "P", "In", "In", "P", "P", "In", "In", "In", "In", "P", "P", "In", "In", "P", "P", "In", "In", "P", "P", "In", "In", "P", "P", "In", "In", "P", "P", "In", "In", "P", "P", "P", "In", "In", "P", "In", "In", "P", "P", "La", "P", "In", "In", "Mg", "P", "P", "La", "Mg", "La", "In", "P", "P", "Mg", "La", "La", "Mg", "Mg", "Mg", "La", "La", "Mg", "Mg", "La", "La"], "cartesian_positions_angstrom": [[0.261, 4.591, -15.992], [-0.128, 9.969, -15.949], [-2.275, 7.19, -15.762], [2.471, 7.378, -15.193], [0.448, 3.109, -13.99], [0.298, 11.362, -13.913], [-0.347, 7.754, -13.258], [-1.708, 4.274, -13.071], [1.942, 4.812, -12.262], [2.012, 7.778, -12.249], [0.688, 1.188, -11.575], [-0.783, 5.868, -11.361], [0.487, 7.969, -9.767], [-0.42, 10.773, -9.711], [-1.153, 4.098, -9.502], [1.604, 3.508, -9.107], [-1.992, 7.447, -7.433], [2.092, 7.482, -7.344], [-0.009, 0.066, -7.351], [0.155, 5.757, -7.307], [-2.087, 8.855, -5.218], [-2.087, 2.952, -5.218], [0.0, 10.331, -5.218], [0.0, 4.428, -5.218], [-4.174, 5.904, -3.131], [0.0, 5.904, -3.131], [-2.087, 7.38, -3.131], [2.087, 7.38, -3.131], [-2.087, 8.855, -1.044], [-2.087, 2.952, -1.044], [0.0, 10.331, -1.044], [0.0, 4.428, -1.044], [-4.174, 5.904, 1.044], [0.0, 5.904, 1.044], [-2.087, 7.38, 1.044], [2.087, 7.38, 1.044], [-2.087, 8.855, 3.131], [-2.087, 2.952, 3.131], [0.0, 10.331, 3.131], [0.0, 4.428, 3.131], [-4.174, 5.904, 5.218], [0.0, 5.904, 5.218], [-2.087, 7.38, 5.218], [2.087, 7.38, 5.218], [0.008, 4.32, 7.244], [-2.03, 8.83, 7.294], [2.031, 8.827, 7.344], [-0.009, 10.376, 7.361], [-0.011, 5.802, 9.241], [-0.041, 0.141, 9.393], [-2.067, 7.41, 9.382], [1.998, 7.509, 9.538], [-0.259, 8.129, 11.497], [-0.17, 11.06, 11.836], [1.424, 4.951, 11.851], [-1.551, 4.801, 12.213], [-0.886, 1.652, 12.647], [1.366, 2.764, 13.18], [1.051, 6.878, 14.043], [0.739, 9.831, 14.661], [0.598, 4.41, 14.998], [-1.749, 7.231, 15.362], [3.053, 6.738, 15.902], [2.699, 4.039, 16.634], [-1.417, 4.569, 16.635], [-1.557, 2.506, 18.36], [-3.615, 5.363, 18.423], [0.716, 5.32, 18.398], [-1.34, 8.352, 18.77], [2.679, 4.999, 21.15], [-1.387, 5.225, 21.083], [0.513, 2.189, 21.303], [0.739, 8.152, 21.466], [-1.609, 8.716, 23.952], [2.919, 8.677, 24.222], [0.656, 11.624, 23.64], [0.666, 5.736, 23.733]]}, "structure_relaxed_in_r2scan": {"lattice_angstrom": [[4.174, 5.904, 0.0], [-4.174, 5.904, 0.0], [2.68, 1.158, 42.523]], "species": ["Mg", "Mg", "La", "La", "P", "P", "In", "Mg", "La", "P", "La", "P", "La", "P", "In", "In", "P", "P", "In", "In", "In", "In", "P", "P", "In", "In", "P", "P", "In", "In", "P", "P", "In", "In", "P", "P", "In", "In", "P", "P", "In", "In", "P", "P", "P", "In", "In", "P", "In", "In", "P", "P", "La", "P", "In", "In", "Mg", "P", "P", "La", "Mg", "La", "In", "P", "P", "Mg", "La", "La", "Mg", "Mg", "Mg", "La", "La", "Mg", "Mg", "La", "La"], "cartesian_positions_angstrom": [[0.185, 4.564, -16.012], [-0.075, 9.954, -15.967], [-2.331, 7.18, -15.711], [2.474, 7.387, -15.217], [0.446, 3.12, -14.0], [0.256, 11.33, -13.907], [-0.381, 7.744, -13.263], [-1.712, 4.305, -13.096], [1.907, 4.846, -12.242], [1.982, 7.808, -12.282], [0.655, 1.21, -11.606], [-0.854, 5.884, -11.33], [0.514, 7.931, -9.744], [-0.428, 10.791, -9.718], [-1.16, 4.062, -9.509], [1.608, 3.505, -9.106], [-1.972, 7.445, -7.417], [2.112, 7.466, -7.325], [0.014, 0.07, -7.367], [0.165, 5.75, -7.304], [-2.087, 8.855, -5.218], [-2.087, 2.952, -5.218], [0.0, 10.331, -5.218], [0.0, 4.428, -5.218], [-4.174, 5.904, -3.131], [0.0, 5.904, -3.131], [-2.087, 7.38, -3.131], [2.087, 7.38, -3.131], [-2.087, 8.855, -1.044], [-2.087, 2.952, -1.044], [0.0, 10.331, -1.044], [0.0, 4.428, -1.044], [-4.174, 5.904, 1.044], [0.0, 5.904, 1.044], [-2.087, 7.38, 1.044], [2.087, 7.38, 1.044], [-2.087, 8.855, 3.131], [-2.087, 2.952, 3.131], [0.0, 10.331, 3.131], [0.0, 4.428, 3.131], [-4.174, 5.904, 5.218], [0.0, 5.904, 5.218], [-2.087, 7.38, 5.218], [2.087, 7.38, 5.218], [0.006, 4.309, 7.221], [-2.028, 8.81, 7.316], [2.029, 8.822, 7.349], [-0.011, 10.378, 7.342], [0.004, 5.786, 9.23], [-0.048, 0.157, 9.366], [-2.048, 7.388, 9.416], [1.993, 7.507, 9.544], [-0.236, 8.148, 11.555], [-0.201, 11.092, 11.796], [1.392, 5.027, 11.903], [-1.581, 4.716, 12.188], [-0.894, 1.678, 12.603], [1.338, 2.806, 13.176], [1.049, 6.888, 14.084], [0.728, 9.9, 14.614], [0.624, 4.45, 14.994], [-1.721, 7.263, 15.379], [3.072, 6.782, 15.881], [2.703, 4.072, 16.614], [-1.42, 4.583, 16.588], [-1.535, 2.546, 18.328], [-3.612, 5.407, 18.378], [0.727, 5.363, 18.36], [-1.367, 8.438, 18.751], [2.661, 5.0, 21.171], [-1.357, 5.228, 21.127], [0.514, 2.203, 21.289], [0.777, 8.166, 21.424], [-1.589, 8.678, 23.962], [2.898, 8.63, 24.259], [0.705, 11.549, 23.713], [0.634, 5.697, 23.832]]}}, {"contact_face": "(100)", "contact_strains_percent": [4.9, -1.1], "area_angstrom2": 98.6, "formula": "In48La26Mg17P51", "electron_barrier_eV": 0.11, "hole_barrier_eV": 1.22, "interface_energy_J_per_m2": -2.29, "depth_of_the_deepest_atom_whose_bonding_differs_from_the_bulks_angstrom": 4.1, "k_mesh": [4, 2, 1], "largest_force_eV_per_angstrom": 0.077, "relaxation_settled": true, "thickest_mixed_layer_angstrom": 6.6, "contact_atoms": 43, "contact_atoms_over_3.6_angstrom_from_the_semiconductors": 2, "structure_from_the_learned_potential": {"lattice_angstrom": [[0.0, 5.904, 0.0], [-16.698, 0.0, 0.0], [5.06, -0.759, 39.174]], "species": ["P", "P", "In", "Mg", "In", "Mg", "La", "Mg", "In", "La", "In", "In", "La", "La", "P", "P", "P", "Mg", "In", "La", "P", "La", "Mg", "P", "La", "In", "P", "P", "In", "P", "In", "P", "In", "In", "In", "In", "In", "In", "P", "P", "P", "P", "In", "In", "In", "In", "P", "P", "P", "P", "In", "In", "In", "In", "P", "P", "P", "P", "In", "In", "In", "In", "P", "P", "P", "P", "In", "In", "In", "In", "P", "P", "P", "P", "In", "In", "In", "In", "P", "P", "P", "P", "P", "P", "In", "In", "P", "In", "In", "P", "In", "In", "P", "P", "In", "In", "P", "P", "In", "P", "In", "In", "La", "La", "P", "P", "La", "In", "P", "La", "P", "In", "P", "La", "La", "Mg", "La", "Mg", "Mg", "Mg", "Mg", "Mg", "P", "P", "La", "La", "La", "La", "La", "La", "Mg", "Mg", "Mg", "Mg", "Mg", "Mg", "La", "La", "La", "La", "La", "La"], "cartesian_positions_angstrom": [[-11.222, 5.624, -15.322], [-14.386, 2.856, -15.385], [-8.196, 2.575, -14.67], [-0.712, 6.0, -14.5], [-5.66, 6.434, -14.978], [-3.042, 2.325, -14.313], [0.054, 3.104, -13.244], [-13.331, 2.457, -12.97], [-5.872, 2.717, -12.825], [-11.743, 5.456, -12.352], [-10.091, 2.517, -12.212], [-14.94, 5.992, -12.628], [-3.753, 5.241, -12.269], [-8.103, 5.53, -12.97], [-2.314, 2.168, -11.718], [-6.209, 0.708, -11.206], [-14.733, 3.671, -11.17], [-8.189, 1.596, -9.81], [-0.747, 0.123, -11.127], [-4.364, 2.154, -9.53], [-11.998, 5.405, -9.51], [-12.45, 2.562, -9.438], [-14.657, 5.718, -9.592], [-3.313, 4.858, -9.468], [-0.557, 3.186, -9.377], [-9.399, 4.639, -9.949], [-14.605, 1.658, -7.499], [-10.353, 1.724, -7.395], [-16.767, 5.896, -7.447], [-2.115, 1.607, -7.36], [-8.456, 5.774, -7.351], [-6.356, 1.481, -7.421], [-4.159, -0.09, -7.258], [-12.388, 0.197, -7.061], [-10.436, 2.952, -5.218], [-6.262, 2.952, -5.218], [-2.087, 2.952, -5.218], [-14.611, 2.952, -5.218], [-12.524, 4.428, -5.218], [-8.349, 4.428, -5.218], [-4.174, 4.428, -5.218], [0.0, 4.428, -5.218], [-8.349, 0.0, -3.131], [-4.174, 0.0, -3.131], [0.0, 0.0, -3.131], [-12.524, 0.0, -3.131], [-10.436, 1.476, -3.131], [-6.262, 1.476, -3.131], [-2.087, 1.476, -3.131], [-14.611, 1.476, -3.131], [-6.262, 2.952, -1.044], [-2.087, 2.952, -1.044], [-14.611, 2.952, -1.044], [-10.436, 2.952, -1.044], [-8.349, 4.428, -1.044], [-4.174, 4.428, -1.044], [0.0, 4.428, -1.044], [-12.524, 4.428, -1.044], [-4.174, 0.0, 1.044], [0.0, 0.0, 1.044], [-12.524, 0.0, 1.044], [-8.349, 0.0, 1.044], [-6.262, 1.476, 1.044], [-2.087, 1.476, 1.044], [-14.611, 1.476, 1.044], [-10.436, 1.476, 1.044], [-2.087, 2.952, 3.131], [-14.611, 2.952, 3.131], [-10.436, 2.952, 3.131], [-6.262, 2.952, 3.131], [-4.174, 4.428, 3.131], [0.0, 4.428, 3.131], [-12.524, 4.428, 3.131], [-8.349, 4.428, 3.131], [0.0, 0.0, 5.218], [-12.524, 0.0, 5.218], [-8.349, 0.0, 5.218], [-4.174, 0.0, 5.218], [-2.087, 1.476, 5.218], [-14.611, 1.476, 5.218], [-10.436, 1.476, 5.218], [-6.262, 1.476, 5.218], [-4.176, 4.32, 7.214], [-12.517, 4.335, 7.234], [-6.324, 2.899, 7.339], [-2.029, 2.944, 7.304], [-8.368, 4.453, 7.344], [-10.381, 2.906, 7.348], [-14.674, 2.945, 7.341], [-16.692, 4.503, 7.37], [-12.518, 0.225, 8.931], [-4.259, 5.81, 9.199], [-6.325, 1.444, 9.427], [-2.132, 1.507, 9.431], [-8.451, 5.867, 9.507], [-16.687, 0.022, 9.567], [-10.519, 1.63, 9.584], [-14.549, 1.609, 9.558], [-1.606, 3.391, 11.132], [-3.946, 4.642, 11.487], [-15.497, 4.387, 11.722], [-8.958, 4.687, 12.008], [-4.872, 1.773, 11.919], [-12.591, 2.213, 11.714], [-11.26, 5.739, 13.073], [-7.136, 0.402, 13.323], [-16.408, 1.875, 13.72], [-8.235, 2.53, 14.04], [-2.766, 1.785, 14.072], [-2.579, 4.758, 14.037], [0.312, 4.905, 14.224], [-5.906, 4.406, 14.558], [-13.631, 2.108, 14.757], [-13.496, 5.03, 14.953], [-9.354, 5.17, 15.331], [-11.093, 1.924, 14.758], [-5.269, 1.59, 15.788], [-1.811, 1.877, 16.38], [-0.188, 4.978, 16.767], [-15.141, 2.031, 16.97], [-8.604, 2.15, 17.08], [-6.612, 4.74, 17.444], [-11.751, 5.05, 17.431], [-3.528, 1.985, 18.273], [-6.231, 1.856, 19.36], [-3.366, 4.94, 18.63], [-11.877, 2.084, 18.12], [-9.346, 5.006, 19.175], [-0.72, 2.584, 19.254], [-14.301, 4.868, 19.06], [-6.407, 4.843, 21.132], [-3.406, 1.869, 21.052], [-11.807, 5.386, 21.152], [-9.107, 2.003, 21.107], [-0.678, 5.632, 20.931], [-14.579, 1.784, 20.651], [-6.25, 1.926, 23.508], [-3.464, 4.866, 22.706], [-12.065, 2.312, 22.593], [-9.101, 5.038, 23.396], [-0.434, 2.683, 22.936], [-14.696, 4.742, 22.63]]}, "structure_relaxed_in_r2scan": {"lattice_angstrom": [[0.0, 5.904, 0.0], [-16.698, 0.0, 0.0], [5.114, -0.749, 39.333]], "species": ["P", "P", "In", "Mg", "In", "Mg", "La", "Mg", "In", "La", "In", "In", "La", "La", "P", "P", "P", "Mg", "In", "La", "P", "La", "Mg", "P", "La", "In", "P", "P", "In", "P", "In", "P", "In", "In", "In", "In", "In", "In", "P", "P", "P", "P", "In", "In", "In", "In", "P", "P", "P", "P", "In", "In", "In", "In", "P", "P", "P", "P", "In", "In", "In", "In", "P", "P", "P", "P", "In", "In", "In", "In", "P", "P", "P", "P", "In", "In", "In", "In", "P", "P", "P", "P", "P", "P", "In", "In", "P", "In", "In", "P", "In", "In", "P", "P", "In", "In", "P", "P", "In", "P", "In", "In", "La", "La", "P", "P", "La", "In", "P", "La", "P", "In", "P", "La", "La", "Mg", "La", "Mg", "Mg", "Mg", "Mg", "Mg", "P", "P", "La", "La", "La", "La", "La", "La", "Mg", "Mg", "Mg", "Mg", "Mg", "Mg", "La", "La", "La", "La", "La", "La"], "cartesian_positions_angstrom": [[-11.364, 5.658, -15.517], [-14.357, 2.906, -15.463], [-8.292, 2.548, -14.639], [-0.716, 6.144, -14.5], [-5.67, 6.358, -14.923], [-3.084, 2.315, -14.342], [0.075, 3.227, -13.297], [-13.289, 2.52, -13.09], [-5.898, 2.698, -12.79], [-11.687, 5.482, -12.432], [-10.077, 2.505, -12.302], [-14.872, 6.187, -12.443], [-3.748, 5.229, -12.211], [-8.001, 5.442, -12.821], [-2.271, 2.212, -11.758], [-6.148, 0.676, -11.135], [-14.682, 3.726, -11.292], [-8.113, 1.7, -9.794], [-0.751, 0.112, -11.203], [-4.313, 2.188, -9.536], [-12.037, 5.313, -9.528], [-12.427, 2.475, -9.536], [-14.686, 5.665, -9.56], [-3.309, 4.865, -9.419], [-0.611, 3.169, -9.454], [-9.423, 4.681, -9.895], [-14.575, 1.66, -7.526], [-10.378, 1.734, -7.403], [-16.74, 5.846, -7.448], [-2.097, 1.601, -7.364], [-8.458, 5.812, -7.336], [-6.352, 1.501, -7.426], [-4.164, -0.069, -7.246], [-12.39, 0.184, -7.074], [-10.436, 2.952, -5.218], [-6.262, 2.952, -5.218], [-2.087, 2.952, -5.218], [-14.611, 2.952, -5.218], [-12.524, 4.428, -5.218], [-8.349, 4.428, -5.218], [-4.174, 4.428, -5.218], [0.0, 4.428, -5.218], [-8.349, 0.0, -3.131], [-4.174, 0.0, -3.131], [0.0, 0.0, -3.131], [-12.524, 0.0, -3.131], [-10.436, 1.476, -3.131], [-6.262, 1.476, -3.131], [-2.087, 1.476, -3.131], [-14.611, 1.476, -3.131], [-6.262, 2.952, -1.044], [-2.087, 2.952, -1.044], [-14.611, 2.952, -1.044], [-10.436, 2.952, -1.044], [-8.349, 4.428, -1.044], [-4.174, 4.428, -1.044], [0.0, 4.428, -1.044], [-12.524, 4.428, -1.044], [-4.174, 0.0, 1.044], [0.0, 0.0, 1.044], [-12.524, 0.0, 1.044], [-8.349, 0.0, 1.044], [-6.262, 1.476, 1.044], [-2.087, 1.476, 1.044], [-14.611, 1.476, 1.044], [-10.436, 1.476, 1.044], [-2.087, 2.952, 3.131], [-14.611, 2.952, 3.131], [-10.436, 2.952, 3.131], [-6.262, 2.952, 3.131], [-4.174, 4.428, 3.131], [0.0, 4.428, 3.131], [-12.524, 4.428, 3.131], [-8.349, 4.428, 3.131], [0.0, 0.0, 5.218], [-12.524, 0.0, 5.218], [-8.349, 0.0, 5.218], [-4.174, 0.0, 5.218], [-2.087, 1.476, 5.218], [-14.611, 1.476, 5.218], [-10.436, 1.476, 5.218], [-6.262, 1.476, 5.218], [-4.167, 4.323, 7.204], [-12.501, 4.345, 7.234], [-6.298, 2.896, 7.348], [-2.018, 2.94, 7.313], [-8.343, 4.458, 7.337], [-10.355, 2.921, 7.344], [-14.668, 2.961, 7.334], [-16.685, 4.514, 7.376], [-12.482, 0.324, 8.826], [-4.23, 5.804, 9.203], [-6.307, 1.438, 9.421], [-2.107, 1.468, 9.405], [-8.436, 5.882, 9.496], [-16.62, 0.038, 9.594], [-10.485, 1.657, 9.583], [-14.507, 1.632, 9.555], [-1.67, 3.318, 11.137], [-3.966, 4.59, 11.455], [-15.61, 4.245, 11.663], [-8.97, 4.667, 11.981], [-4.942, 1.766, 11.956], [-12.557, 2.294, 11.729], [-11.31, 5.685, 13.025], [-7.194, 0.348, 13.26], [-16.41, 1.954, 13.833], [-8.114, 2.563, 13.897], [-2.73, 1.831, 14.048], [-2.606, 4.789, 14.02], [0.289, 5.001, 14.166], [-5.904, 4.47, 14.553], [-13.573, 2.093, 14.813], [-13.523, 5.02, 14.96], [-9.366, 5.102, 15.34], [-11.042, 1.866, 14.739], [-5.252, 1.659, 15.837], [-1.836, 1.713, 16.422], [-0.134, 4.932, 16.76], [-15.112, 1.979, 16.979], [-8.646, 2.112, 17.028], [-6.678, 4.817, 17.486], [-11.77, 4.967, 17.389], [-3.547, 2.031, 18.327], [-6.348, 1.9, 19.353], [-3.433, 4.983, 18.671], [-11.868, 1.993, 17.997], [-9.472, 4.959, 19.239], [-0.656, 2.499, 19.257], [-14.192, 4.84, 19.08], [-6.432, 4.917, 21.121], [-3.459, 1.85, 21.026], [-11.851, 5.606, 21.307], [-9.149, 1.921, 21.198], [-0.665, 5.541, 20.974], [-14.556, 1.704, 20.835], [-6.289, 1.999, 23.397], [-3.524, 4.875, 22.858], [-12.058, 2.508, 22.788], [-9.131, 5.121, 23.567], [-0.51, 2.598, 23.008], [-14.659, 4.676, 22.849]]}}, {"contact_face": "(100)", "contact_strains_percent": [4.9, -1.1], "area_angstrom2": 98.6, "formula": "In49La25Mg18P54", "electron_barrier_eV": 0.11, "hole_barrier_eV": 1.23, "interface_energy_J_per_m2": -2.13, "rough_electron_barriers_at_the_semiconductors_upper_and_lower_faces_from_the_field_in_its_middle_eV": [0.2, 0.01], "k_mesh": [4, 2, 1], "largest_force_eV_per_angstrom": 0.068, "relaxation_settled": true, "thickest_mixed_layer_angstrom": 7.0, "contact_atoms": 43, "contact_atoms_over_3.6_angstrom_from_the_semiconductors": 5, "structure_from_the_learned_potential": {"lattice_angstrom": [[8.349, 0.0, 0.0], [0.0, 11.807, 0.0], [2.606, 3.257, 39.552]], "species": ["P", "In", "Mg", "Mg", "Mg", "Mg", "Mg", "Mg", "La", "La", "La", "La", "P", "P", "P", "P", "P", "P", "La", "La", "In", "In", "In", "P", "P", "P", "In", "In", "P", "P", "In", "P", "In", "P", "In", "In", "In", "In", "In", "In", "P", "P", "P", "P", "In", "In", "In", "In", "P", "P", "P", "P", "In", "In", "In", "In", "P", "P", "P", "P", "In", "In", "In", "In", "P", "P", "P", "P", "In", "In", "In", "In", "P", "P", "P", "P", "In", "In", "In", "In", "P", "P", "P", "P", "In", "P", "In", "P", "In", "In", "P", "P", "P", "In", "In", "P", "In", "P", "P", "In", "In", "La", "In", "In", "In", "P", "In", "In", "La", "La", "P", "P", "P", "P", "La", "La", "La", "La", "P", "Mg", "Mg", "P", "Mg", "Mg", "Mg", "Mg", "In", "P", "La", "La", "La", "La", "La", "La", "Mg", "Mg", "Mg", "Mg", "Mg", "Mg", "La", "La", "La", "La", "La", "La"], "cartesian_positions_angstrom": [[5.992, 8.828, -16.128], [6.165, 4.691, -14.933], [2.143, 9.492, -15.237], [2.15, 4.698, -14.784], [6.205, 1.392, -14.675], [2.07, 1.113, -14.738], [6.577, 7.528, -13.877], [1.441, 7.251, -13.711], [-0.053, 3.179, -12.452], [-0.024, 10.867, -12.372], [4.156, 10.87, -12.481], [4.152, 3.274, -12.41], [1.928, 5.274, -12.161], [6.283, 5.368, -12.301], [6.183, 1.153, -11.998], [2.095, 8.837, -11.836], [2.101, 1.141, -12.01], [6.165, 8.866, -11.781], [4.11, 6.852, -10.966], [-0.077, 7.128, -10.789], [2.138, 2.52, -9.638], [8.371, 4.23, -9.442], [6.194, 2.562, -9.651], [4.161, 4.173, -9.516], [-0.026, 10.53, -9.365], [4.13, 10.735, -9.402], [2.132, 9.289, -9.152], [6.143, 9.33, -9.122], [2.153, 7.384, -7.41], [6.214, 7.382, -7.433], [4.181, 5.729, -7.397], [2.084, 1.485, -7.293], [8.369, 5.937, -7.3], [6.274, 1.501, -7.31], [0.001, 0.062, -7.224], [4.177, 0.102, -7.178], [2.087, 2.952, -5.218], [2.087, 8.855, -5.218], [6.262, 2.952, -5.218], [6.262, 8.855, -5.218], [0.0, 10.331, -5.218], [0.0, 4.428, -5.218], [4.174, 10.331, -5.218], [4.174, 4.428, -5.218], [4.174, 5.904, -3.131], [4.174, 0.0, -3.131], [0.0, 5.904, -3.131], [0.0, 0.0, -3.131], [2.087, 1.476, -3.131], [2.087, 7.38, -3.131], [6.262, 1.476, -3.131], [6.262, 7.38, -3.131], [6.262, 8.855, -1.044], [6.262, 2.952, -1.044], [2.087, 8.855, -1.044], [2.087, 2.952, -1.044], [4.174, 4.428, -1.044], [4.174, 10.331, -1.044], [0.0, 4.428, -1.044], [0.0, 10.331, -1.044], [0.0, 0.0, 1.044], [0.0, 5.904, 1.044], [4.174, 0.0, 1.044], [4.174, 5.904, 1.044], [6.262, 7.38, 1.044], [6.262, 1.476, 1.044], [2.087, 7.38, 1.044], [2.087, 1.476, 1.044], [2.087, 2.952, 3.131], [2.087, 8.855, 3.131], [6.262, 2.952, 3.131], [6.262, 8.855, 3.131], [0.0, 10.331, 3.131], [0.0, 4.428, 3.131], [4.174, 10.331, 3.131], [4.174, 4.428, 3.131], [4.174, 5.904, 5.218], [4.174, 0.0, 5.218], [0.0, 5.904, 5.218], [0.0, 0.0, 5.218], [2.087, 1.476, 5.218], [2.087, 7.38, 5.218], [6.262, 1.476, 5.218], [6.262, 7.38, 5.218], [2.061, 8.872, 7.227], [8.305, 10.29, 7.252], [6.201, 2.967, 7.24], [8.329, 4.399, 7.256], [2.136, 3.011, 7.282], [6.246, 8.754, 7.418], [4.154, 10.293, 7.402], [4.196, 4.527, 7.427], [6.184, 1.318, 9.181], [0.013, 11.777, 9.314], [0.064, 5.771, 9.353], [1.895, 7.642, 9.409], [3.949, 0.091, 9.418], [1.946, 1.726, 9.468], [6.42, 7.398, 9.796], [4.684, 5.167, 9.933], [0.206, 9.052, 10.821], [4.035, 8.376, 11.258], [0.406, 3.128, 11.27], [5.92, 2.842, 11.208], [2.212, 5.484, 11.488], [3.384, 11.111, 11.932], [0.604, -0.085, 12.268], [5.92, 11.686, 12.317], [7.109, 5.759, 12.713], [3.083, 2.174, 12.772], [1.267, 7.628, 12.834], [5.44, 7.88, 13.868], [0.884, 4.135, 14.262], [4.813, 3.922, 14.361], [8.005, 9.454, 14.432], [7.161, 2.129, 14.289], [2.912, 6.236, 14.743], [4.109, 10.272, 14.868], [2.472, 0.581, 16.127], [2.608, 3.175, 15.915], [6.083, 7.174, 16.231], [6.537, 11.526, 15.896], [0.13, 4.661, 16.838], [4.823, 1.083, 17.178], [5.259, 4.17, 16.887], [0.13, 0.903, 17.159], [0.442, 7.768, 17.229], [4.502, 8.329, 17.916], [6.798, 2.751, 19.379], [6.654, 10.124, 18.484], [6.629, 6.231, 19.309], [2.436, 2.344, 19.091], [2.424, 10.289, 18.396], [2.832, 6.088, 18.668], [0.759, 4.591, 20.892], [0.306, 0.17, 20.674], [0.644, 8.28, 20.516], [4.385, 4.256, 21.078], [4.705, 0.352, 20.758], [4.448, 8.469, 20.657], [6.926, 2.585, 22.594], [6.687, 10.055, 22.807], [6.721, 6.304, 22.624], [2.253, 2.342, 22.868], [2.501, 10.276, 22.757], [2.621, 6.426, 22.723]]}, "structure_relaxed_in_r2scan": {"lattice_angstrom": [[8.349, 0.0, 0.0], [0.0, 11.807, 0.0], [2.703, 3.464, 39.892]], "species": ["P", "In", "Mg", "Mg", "Mg", "Mg", "Mg", "Mg", "La", "La", "La", "La", "P", "P", "P", "P", "P", "P", "La", "La", "In", "In", "In", "P", "P", "P", "In", "In", "P", "P", "In", "P", "In", "P", "In", "In", "In", "In", "In", "In", "P", "P", "P", "P", "In", "In", "In", "In", "P", "P", "P", "P", "In", "In", "In", "In", "P", "P", "P", "P", "In", "In", "In", "In", "P", "P", "P", "P", "In", "In", "In", "In", "P", "P", "P", "P", "In", "In", "In", "In", "P", "P", "P", "P", "In", "P", "In", "P", "In", "In", "P", "P", "P", "In", "In", "P", "In", "P", "P", "In", "In", "La", "In", "In", "In", "P", "In", "In", "La", "La", "P", "P", "P", "P", "La", "La", "La", "La", "P", "Mg", "Mg", "P", "Mg", "Mg", "Mg", "Mg", "In", "P", "La", "La", "La", "La", "La", "La", "Mg", "Mg", "Mg", "Mg", "Mg", "Mg", "La", "La", "La", "La", "La", "La"], "cartesian_positions_angstrom": [[6.084, 8.7, -16.303], [6.339, 4.579, -15.108], [2.175, 9.604, -14.621], [1.937, 4.528, -14.927], [6.251, 1.298, -14.736], [2.016, 1.054, -14.714], [6.566, 7.608, -14.006], [1.36, 7.091, -13.884], [-0.109, 3.2, -12.511], [-0.094, 10.952, -12.232], [4.108, 10.986, -12.162], [4.127, 3.296, -12.622], [1.919, 5.24, -12.325], [6.223, 5.416, -12.568], [6.145, 1.241, -11.991], [2.022, 8.835, -11.976], [2.052, 1.22, -11.986], [6.143, 8.894, -11.838], [4.082, 6.838, -11.217], [-0.113, 7.062, -10.983], [2.186, 2.544, -9.651], [8.432, 4.235, -9.516], [6.17, 2.686, -9.669], [4.141, 4.253, -9.617], [-0.022, 10.536, -9.319], [4.131, 10.687, -9.272], [2.113, 9.231, -9.199], [6.166, 9.264, -9.157], [2.138, 7.369, -7.388], [6.201, 7.36, -7.396], [4.164, 5.717, -7.432], [2.098, 1.498, -7.29], [8.352, 5.918, -7.338], [6.269, 1.538, -7.334], [-0.001, 0.092, -7.207], [4.189, 0.136, -7.115], [2.087, 2.952, -5.218], [2.087, 8.855, -5.218], [6.262, 2.952, -5.218], [6.262, 8.855, -5.218], [0.0, 10.331, -5.218], [0.0, 4.428, -5.218], [4.174, 10.331, -5.218], [4.174, 4.428, -5.218], [4.174, 5.904, -3.131], [4.174, 0.0, -3.131], [0.0, 5.904, -3.131], [0.0, 0.0, -3.131], [2.087, 1.476, -3.131], [2.087, 7.38, -3.131], [6.262, 1.476, -3.131], [6.262, 7.38, -3.131], [6.262, 8.855, -1.044], [6.262, 2.952, -1.044], [2.087, 8.855, -1.044], [2.087, 2.952, -1.044], [4.174, 4.428, -1.044], [4.174, 10.331, -1.044], [0.0, 4.428, -1.044], [0.0, 10.331, -1.044], [0.0, 0.0, 1.044], [0.0, 5.904, 1.044], [4.174, 0.0, 1.044], [4.174, 5.904, 1.044], [6.262, 7.38, 1.044], [6.262, 1.476, 1.044], [2.087, 7.38, 1.044], [2.087, 1.476, 1.044], [2.087, 2.952, 3.131], [2.087, 8.855, 3.131], [6.262, 2.952, 3.131], [6.262, 8.855, 3.131], [0.0, 10.331, 3.131], [0.0, 4.428, 3.131], [4.174, 10.331, 3.131], [4.174, 4.428, 3.131], [4.174, 5.904, 5.218], [4.174, 0.0, 5.218], [0.0, 5.904, 5.218], [0.0, 0.0, 5.218], [2.087, 1.476, 5.218], [2.087, 7.38, 5.218], [6.262, 1.476, 5.218], [6.262, 7.38, 5.218], [2.067, 8.788, 7.306], [8.371, 10.31, 7.273], [6.19, 3.008, 7.216], [8.314, 4.44, 7.279], [2.128, 3.048, 7.258], [6.294, 8.819, 7.406], [4.14, 10.268, 7.354], [4.186, 4.556, 7.401], [6.198, 1.303, 9.119], [0.079, 11.81, 9.349], [-0.172, 5.764, 9.47], [1.932, 7.474, 9.484], [3.944, 0.088, 9.346], [1.996, 1.75, 9.417], [6.504, 7.806, 9.831], [4.681, 5.348, 9.901], [0.272, 9.019, 10.864], [4.007, 8.39, 11.271], [0.305, 3.122, 11.148], [5.829, 2.865, 11.092], [2.126, 5.41, 11.606], [3.366, 11.178, 11.97], [0.651, -0.192, 12.269], [5.99, 11.58, 12.005], [6.835, 5.639, 12.724], [2.993, 2.311, 12.61], [0.923, 7.363, 12.93], [5.293, 7.882, 13.981], [0.901, 3.94, 14.35], [4.781, 3.845, 14.419], [7.935, 9.353, 14.407], [7.088, 2.018, 14.189], [2.849, 6.138, 14.803], [4.084, 10.44, 14.816], [2.634, 0.516, 16.53], [2.736, 3.011, 15.949], [6.014, 7.176, 16.341], [6.578, 11.468, 15.956], [0.208, 4.515, 16.864], [5.005, 1.074, 17.365], [5.312, 4.164, 16.931], [0.181, 0.947, 17.189], [0.535, 7.798, 17.229], [4.631, 8.266, 18.226], [6.926, 2.728, 19.507], [6.79, 10.104, 18.64], [6.79, 6.203, 19.339], [2.536, 2.344, 19.209], [2.53, 10.226, 18.608], [2.84, 6.076, 18.828], [0.792, 4.487, 21.206], [0.365, 0.202, 20.909], [0.648, 8.333, 20.837], [4.546, 4.295, 21.214], [4.88, 0.361, 20.778], [4.645, 8.416, 20.869], [6.951, 2.506, 23.026], [6.744, 10.208, 23.159], [6.774, 6.356, 22.864], [2.57, 2.292, 23.124], [2.668, 10.375, 22.922], [2.729, 6.407, 22.878]]}}, {"contact_face": "(110)", "contact_strains_percent": [4.9, 4.9], "area_angstrom2": 73.9, "formula": "In35La20Mg18P39", "electron_barrier_eV": 0.14, "hole_barrier_eV": 1.2, "interface_energy_J_per_m2": -2.22, "rough_electron_barriers_at_the_semiconductors_upper_and_lower_faces_from_the_field_in_its_middle_eV": [0.24, 0.04], "depth_of_the_deepest_atom_whose_bonding_differs_from_the_bulks_angstrom": 4.1, "k_mesh": [4, 4, 1], "largest_force_eV_per_angstrom": 0.056, "relaxation_settled": true, "thickest_mixed_layer_angstrom": 6.2, "contact_atoms": 38, "contact_atoms_over_3.6_angstrom_from_the_semiconductors": 12, "structure_from_the_learned_potential": {"lattice_angstrom": [[4.174, 5.904, 0.0], [-8.349, 5.904, 0.0], [1.99, -2.276, 41.268]], "species": ["Mg", "Mg", "Mg", "La", "La", "La", "P", "P", "Mg", "Mg", "P", "La", "La", "Mg", "P", "P", "La", "La", "P", "In", "In", "Mg", "In", "P", "In", "P", "P", "In", "In", "In", "In", "In", "P", "P", "P", "In", "In", "In", "P", "P", "P", "In", "In", "In", "P", "P", "P", "In", "In", "In", "P", "P", "P", "In", "In", "In", "P", "P", "P", "In", "In", "In", "P", "P", "P", "P", "In", "In", "In", "P", "P", "In", "In", "P", "In", "P", "In", "La", "P", "In", "In", "In", "La", "P", "P", "La", "Mg", "P", "La", "Mg", "P", "In", "P", "La", "La", "P", "Mg", "La", "Mg", "Mg", "Mg", "Mg", "Mg", "La", "La", "La", "Mg", "Mg", "Mg", "La", "La", "La"], "cartesian_positions_angstrom": [[0.647, 8.316, -15.818], [2.013, 3.666, -15.728], [-4.774, 6.308, -15.573], [-1.5, 5.03, -15.282], [-2.656, 9.337, -15.473], [-0.521, 0.881, -15.367], [-1.97, 2.518, -13.453], [3.221, 4.564, -13.542], [-0.17, 7.438, -13.297], [-4.194, 8.037, -13.13], [-1.865, 9.153, -12.668], [0.795, 3.168, -12.533], [-3.506, 4.59, -12.131], [-7.313, 5.311, -12.044], [-0.622, 5.625, -11.732], [-5.397, 7.013, -11.221], [2.045, 6.605, -10.666], [-2.297, 7.764, -10.158], [-4.077, 10.531, -9.591], [-0.621, 4.032, -9.617], [-6.165, 8.894, -9.443], [-5.827, 5.405, -9.293], [-3.493, 3.359, -9.1], [1.964, 7.416, -7.449], [-0.053, 5.786, -7.4], [-6.156, 7.352, -7.356], [-1.985, 7.509, -7.32], [-0.046, 0.058, -7.311], [-3.873, 5.836, -7.266], [-2.087, 8.855, -5.218], [-6.262, 8.855, -5.218], [-2.087, 2.952, -5.218], [-4.174, 4.428, -5.218], [-4.174, 10.331, -5.218], [0.0, 4.428, -5.218], [-4.174, 5.904, -3.131], [-4.174, 11.807, -3.131], [0.0, 5.904, -3.131], [-2.087, 7.38, -3.131], [-6.262, 7.38, -3.131], [2.087, 7.38, -3.131], [-2.087, 8.855, -1.044], [-6.262, 8.855, -1.044], [-2.087, 2.952, -1.044], [-4.174, 4.428, -1.044], [-4.174, 10.331, -1.044], [0.0, 4.428, -1.044], [-4.174, 5.904, 1.044], [-8.349, 5.904, 1.044], [0.0, 5.904, 1.044], [-2.087, 7.38, 1.044], [-6.262, 7.38, 1.044], [2.087, 7.38, 1.044], [-2.087, 8.855, 3.131], [-6.262, 8.855, 3.131], [-2.087, 2.952, 3.131], [-4.174, 4.428, 3.131], [-4.174, 10.331, 3.131], [0.0, 4.428, 3.131], [-4.174, 5.904, 5.218], [-8.349, 5.904, 5.218], [0.0, 5.904, 5.218], [-2.087, 7.38, 5.218], [-6.262, 7.38, 5.218], [2.087, 7.38, 5.218], [-4.122, 4.352, 7.23], [-1.957, 2.917, 7.284], [-2.067, 8.815, 7.34], [-6.262, 8.843, 7.355], [0.035, 4.525, 7.377], [-4.184, 10.336, 7.391], [3.439, 6.424, 8.959], [-4.202, 5.912, 9.23], [-6.453, 7.188, 9.382], [-0.351, 5.927, 9.5], [-2.305, 7.566, 9.58], [-2.743, 2.371, 10.033], [-3.064, 10.503, 11.054], [-4.389, 4.283, 11.214], [1.838, 5.344, 11.509], [-0.867, 3.801, 11.571], [-6.038, 8.282, 11.672], [-0.564, 7.725, 12.62], [-3.585, 8.327, 12.833], [-6.931, 6.631, 13.496], [-3.988, 5.568, 13.717], [3.053, 6.63, 13.748], [-2.0, 3.137, 13.843], [0.889, 3.738, 14.505], [-3.346, 8.548, 15.322], [-5.132, 3.864, 15.793], [-1.346, 6.404, 15.746], [2.613, 5.446, 16.088], [-7.164, 6.005, 16.432], [-2.514, 2.328, 16.561], [0.417, 2.711, 17.253], [-5.335, 9.248, 17.731], [-3.871, 5.745, 17.781], [0.328, 5.205, 17.69], [-1.772, 8.615, 17.915], [2.255, 5.716, 20.099], [-3.304, 3.412, 20.031], [-4.62, 7.676, 20.39], [-1.157, 6.512, 20.466], [-2.638, 10.567, 20.536], [0.284, 2.717, 20.116], [-0.489, 4.672, 23.197], [-2.155, 8.384, 23.075], [-7.511, 6.729, 23.159], [-4.117, 5.345, 22.817], [-5.454, 9.658, 23.004], [1.609, 7.754, 22.876]]}, "structure_relaxed_in_r2scan": {"lattice_angstrom": [[4.174, 5.904, 0.0], [-8.349, 5.904, 0.0], [1.879, -2.349, 41.392]], "species": ["Mg", "Mg", "Mg", "La", "La", "La", "P", "P", "Mg", "Mg", "P", "La", "La", "Mg", "P", "P", "La", "La", "P", "In", "In", "Mg", "In", "P", "In", "P", "P", "In", "In", "In", "In", "In", "P", "P", "P", "In", "In", "In", "P", "P", "P", "In", "In", "In", "P", "P", "P", "In", "In", "In", "P", "P", "P", "In", "In", "In", "P", "P", "P", "In", "In", "In", "P", "P", "P", "P", "In", "In", "In", "P", "P", "In", "In", "P", "In", "P", "In", "La", "P", "In", "In", "In", "La", "P", "P", "La", "Mg", "P", "La", "Mg", "P", "In", "P", "La", "La", "P", "Mg", "La", "Mg", "Mg", "Mg", "Mg", "Mg", "La", "La", "La", "Mg", "Mg", "Mg", "La", "La", "La"], "cartesian_positions_angstrom": [[0.692, 8.248, -15.826], [2.049, 3.756, -15.766], [-4.769, 6.302, -15.649], [-1.54, 5.01, -15.251], [-2.637, 9.273, -15.501], [-0.49, 0.897, -15.278], [-2.054, 2.557, -13.46], [3.126, 4.578, -13.519], [-0.232, 7.459, -13.286], [-4.287, 8.066, -13.161], [-1.934, 9.177, -12.672], [0.796, 3.174, -12.5], [-3.572, 4.613, -12.059], [-7.359, 5.367, -12.041], [-0.681, 5.655, -11.689], [-5.36, 7.027, -11.185], [2.06, 6.614, -10.718], [-2.371, 7.824, -10.132], [-4.087, 10.518, -9.579], [-0.7, 3.943, -9.597], [-6.192, 8.921, -9.461], [-5.86, 5.419, -9.273], [-3.562, 3.373, -9.054], [1.951, 7.427, -7.449], [-0.045, 5.748, -7.432], [-6.165, 7.362, -7.357], [-1.937, 7.518, -7.317], [-0.061, 0.075, -7.322], [-3.866, 5.87, -7.266], [-2.087, 8.855, -5.218], [-6.262, 8.855, -5.218], [-2.087, 2.952, -5.218], [-4.174, 4.428, -5.218], [-4.174, 10.331, -5.218], [0.0, 4.428, -5.218], [-4.174, 5.904, -3.131], [-4.174, 11.807, -3.131], [0.0, 5.904, -3.131], [-2.087, 7.38, -3.131], [-6.262, 7.38, -3.131], [2.087, 7.38, -3.131], [-2.087, 8.855, -1.044], [-6.262, 8.855, -1.044], [-2.087, 2.952, -1.044], [-4.174, 4.428, -1.044], [-4.174, 10.331, -1.044], [0.0, 4.428, -1.044], [-4.174, 5.904, 1.044], [-8.349, 5.904, 1.044], [0.0, 5.904, 1.044], [-2.087, 7.38, 1.044], [-6.262, 7.38, 1.044], [2.087, 7.38, 1.044], [-2.087, 8.855, 3.131], [-6.262, 8.855, 3.131], [-2.087, 2.952, 3.131], [-4.174, 4.428, 3.131], [-4.174, 10.331, 3.131], [0.0, 4.428, 3.131], [-4.174, 5.904, 5.218], [-8.349, 5.904, 5.218], [0.0, 5.904, 5.218], [-2.087, 7.38, 5.218], [-6.262, 7.38, 5.218], [2.087, 7.38, 5.218], [-4.142, 4.384, 7.248], [-2.01, 2.912, 7.31], [-2.071, 8.818, 7.339], [-6.283, 8.86, 7.35], [-0.0, 4.513, 7.36], [-4.192, 10.335, 7.346], [3.449, 6.377, 8.968], [-4.23, 5.968, 9.242], [-6.488, 7.215, 9.362], [-0.432, 5.891, 9.536], [-2.338, 7.635, 9.58], [-2.712, 2.378, 10.1], [-3.082, 10.451, 11.088], [-4.429, 4.299, 11.184], [1.859, 5.42, 11.486], [-0.717, 3.702, 11.584], [-6.029, 8.333, 11.658], [-0.503, 7.75, 12.653], [-3.507, 8.257, 12.842], [-6.919, 6.649, 13.508], [-4.015, 5.562, 13.728], [3.055, 6.656, 13.765], [-2.033, 3.146, 13.854], [0.903, 3.726, 14.496], [-3.312, 8.531, 15.327], [-5.124, 3.833, 15.832], [-1.347, 6.395, 15.75], [2.599, 5.506, 16.091], [-7.178, 6.016, 16.422], [-2.457, 2.407, 16.585], [0.439, 2.736, 17.249], [-5.366, 9.256, 17.685], [-3.879, 5.74, 17.762], [0.346, 5.222, 17.71], [-1.737, 8.569, 17.957], [2.296, 5.694, 20.14], [-3.26, 3.395, 20.093], [-4.474, 7.792, 20.354], [-1.132, 6.502, 20.556], [-2.485, 10.671, 20.55], [0.363, 2.716, 20.147], [-0.523, 4.6, 23.282], [-2.133, 8.466, 23.146], [-7.514, 6.67, 23.274], [-4.117, 5.455, 22.809], [-5.456, 9.567, 23.037], [1.607, 7.708, 22.954]]}}], "notes_on_the_results": {"notes": ["in cells 1, 3 and 4 the two interfaces together are rich in the semiconductor's anions, as the search could choose among a face's endings and add atoms; a real contact with fewer to draw on could have another barrier", "at electron barriers under 0.09 eV the Fermi level is inside r²SCAN's own conduction band, whose electrons may hold the barrier up", "in all of its cells the two crystals have mixed, so the interface isn't abrupt: the barrier there is that of the mixed layer found, and not of the contact's own crystal and face, and the interface energy includes the heat of that reaction, as far as this thin cell and short search let it go", "the search could add or remove atoms at the chemical potentials given, as if from a reservoir, and the interface energy includes what that gained; had the two crystals been their only source, with pure elements left over, the same cells would give −2.06 J/m², or less if those elements reacted in turn"]}, "run_times": ["structure search with the learned potential PET-MAD, 4 runs (77 to 144 atoms): 297 to 555 s each on 16 vCPUs (AMD EPYC, Intel Xeon).", "r²SCAN relaxation in our DFT code, 2 runs (77 to 112 atoms): 34 to 191 s each on 16 vCPUs (AMD EPYC).", "r²SCAN single point in our DFT code (77 atoms): 188 s on 16 vCPUs (AMD EPYC).", "r²SCAN single point in our DFT code (112 atoms): 150 s on 16 vCPUs (AMD EPYC).", "structure search with the learned potential PET-MAD, 2 runs (142 to 146 atoms): 1,027 to 1,045 s each on 16 vCPUs (AMD EPYC).", "r²SCAN relaxation of a contact's cell in our DFT code, 2 runs (142 to 146 atoms): 196 to 759 s each on 16 vCPUs (AMD EPYC, Intel Xeon).", "r²SCAN single point of a contact's cell in our DFT code, 2 runs (142 to 146 atoms): 60 to 178 s each on 32 vCPUs (AMD EPYC, Intel Xeon).", "r²SCAN single point of the bulk semiconductor in our DFT code (2 atoms): 3 s on 16 vCPUs (AMD EPYC).", "r²SCAN single points of the bulk references in our DFT code, 6 runs (1 to 4 atoms): 3 to 11 s each on 8 vCPUs (AMD EPYC, Intel Xeon)."]}